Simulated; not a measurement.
{"formula": "ThPa3O8", "space_group": "R-3m", "property": "relaxed structure and formation energy", "method": {"name": "r²SCAN", "program": "dft", "known_error": "On compounds of Pa to Cm in our tests, with or without rVV10, it missed over 50 measured formation enthalpies by 0.07 to 0.08 eV per atom and 147 volumes by 2.2% on average. Its competing phases and elements may have used any of our builds. Put on one zero, their energies agreed within 0.13 meV per atom in nine of ten, but about one magnetic run in fifty ended in another state."}, "notes": ["A learned potential took the relaxation's first steps, and DFT finished it. No distortion of lower symmetry was looked for, except any that an order of spins or orbitals brings, so the crystal may be unstable against one.", "The values with spin–orbit coupling rest on a further run, with no atom moved and the spins started along c. All the others leave it out. With Pa to Cm we haven't tested the coupling's effect on the formation energy against measurement, and it can differ much between functionals and between programs.", "The hull is built from a list of measured and predicted phases of these elements, in the same method. Most of those were relaxed by a learned potential and then loosely by DFT, which in a few left the potential's cell as it was.", "In our tests the cohesive energies of Th to Cm missed by up to 1 eV per atom.", "The states at the Fermi level are averaged over about 0.1 eV.", "A label such as Pa1 counts that element's sites, in the structure's order.", "The formation energy is relative to fcc Th, tetragonal Pa and O₂ molecules.", "Our list of phases has no other structure of this formula, so none was compared.", "Few compounds of Pa have been made, so a missing competing phase is likelier than usual.", "A partly filled 5f shell has several states in r²SCAN, and a calculation can end in one that is up to 0.1 eV per atom above the lowest, with another gap and another ranking of the magnetic orders.", "The moments on protactinium are the spins alone, without the orbital moment, which opposes the spin and is usually as large or larger. The real moments on protactinium, and their order, may be quite different, or they may vanish.", "Thorium and protactinium have no stable isotopes, so this crystal is radioactive.", "r²SCAN can give a metal moments that are too large, or that the real one lacks, and can choose the wrong order."], "caution": "Some of these results are doubtful; see the notes after them.", "structure": {"cell": {"a": 3.89, "c": 38.158}, "sites": [["Th", "3a", 0, 0, 0], ["Pa", "3b", 0, 0, 0.5], ["Pa", "6c", 0, 0, 0.2491], ["O", "6c", 0, 0, 0.0643], ["O", "6c", 0, 0, 0.1876], ["O", "6c", 0, 0, 0.3114], ["O", "6c", 0, 0, 0.4379]], "relaxed_in": "r²SCAN", "before_relaxation": {"source": "a guess, made by putting other elements into another crystal's structure, and relaxing or resizing it with learned potentials", "space_group": "R-3m", "cell": {"a": 3.882, "c": 38.021}, "sites": [["Th", "3a", 0, 0, 0], ["Pa", "3b", 0, 0, 0.5], ["Pa", "6c", 0, 0, 0.2484], ["O", "6c", 0, 0, 0.0645], ["O", "6c", 0, 0, 0.1868], ["O", "6c", 0, 0, 0.3111], ["O", "6c", 0, 0, 0.4387]]}}, "values": {"formation_energy_eV_per_atom": -3.91, "energy_above_hull_meV_per_atom": 14, "cohesive_energy_eV_per_atom": 7.89, "band_gap_eV": 0.0, "states_at_fermi_level_per_eV_per_atom": 0.44, "unenhanced_sommerfeld_coefficient_mJ_per_K2_per_mol_of_atoms": 1.05, "density_g_per_cm3": 10.49, "volume_Å3_per_atom": 13.89, "magnetic_order": "ferromagnetic", "kind_of_order_is_decided_in_this_method": false, "net_moment_μB_per_formula_unit": 3.0, "formation_energy_with_spin_orbit_eV_per_atom": -3.924, "band_gap_with_spin_orbit_eV": 0.0, "states_at_fermi_level_with_spin_orbit_per_eV_per_atom": 0.77, "dimensions_of_bonding": 3, "is_polar": false, "nearest_neighbours_Å": {"Pa–O": 2.35, "Th–O": 2.4}, "neighbours": {"Th": "8 O (6 at 2.40 and 2 at 2.45 Å) [ThO₈ cube]", "Pa1 and Pa2": "8 O at 2.35 to 2.38 Å [PaO₈ cube]", "O1": "3 Pa at 2.37 Å and 1 Th at 2.45 Å", "O2 and O4": "4 Pa at 2.35 to 2.38 Å", "O3": "1 Pa at 2.37 Å and 3 Th at 2.40 Å"}, "shortest_distances_of_other_pairs_Å": {"Pa–Pa": 3.87, "Th–Th": 3.89, "Th–Pa": 3.92}, "lowest_mixture_of_other_formulas": [{"formula": "PaO2", "space_group": "Fm-3m", "share_of_atoms": 0.75, "formation_energy_eV_per_atom": -3.833, "structure_is_from": "the Materials Project"}, {"formula": "ThO2", "space_group": "Fm-3m", "share_of_atoms": 0.25, "formation_energy_eV_per_atom": -4.194, "structure_is_from": "the Materials Project"}], "energy_above_that_mixture_meV_per_atom": 14}, "notes_on_the_results": {"notes": ["Through its 8 O, Th shares edges with 6 Th and 6 Pa. Through its 8 O, Pa1 shares edges with 12 Pa. Through its 8 O, Pa2 shares edges with 3 Th and 9 Pa.", "The relaxed crystal is itself among the listed phases, one built by analogy with a form of CeTh₃O₈.", "The magnetic order is undecided, since the lowest states are too close to rank with confidence.", "r²SCAN puts the filled 5f levels of protactinium too high and the empty ones too low, which can close a gap, and then makes its magnetic order unreliable. Such salts are usually insulators, so the real crystal may well have a gap.", "Spin–orbit coupling's change in the states at the Fermi level is so large that it may come from a sharp peak in the density of states, and is then unreliable.", "Spin–orbit coupling takes its largest spin moment from 0.72 to 0.39 μB."]}, "run_times": {"relaxation_and_ground_state": ["The learned potential PET-MAD, first guess at the structure, which DFT may not use (12 atoms): 18 s on 4 vCPUs (Intel Xeon).", "r²SCAN single point, 4 runs (12 atoms, spin-polarised): from 56 s (100 k-points) to 1.8 min (196 k-points, light settings) on 4 vCPUs (Intel Xeon), summing to 5.0 min.", "r²SCAN single point, 3 runs (spin-polarised): from 40 s (24 atoms, 100 k-points, light settings) to 56 s (12 atoms, 675 k-points) on 16 vCPUs (Intel Xeon), summing to 2.5 min.", "r²SCAN relaxation (12 atoms, 256 k-points, spin-polarised, 7 steps): 96 s on 16 vCPUs (Intel Xeon).", "r²SCAN single point (12 atoms, 196 k-points, light settings): 10 s on 4 vCPUs (Intel Xeon).", "r²SCAN single point, 5 runs (spin-polarised): from 21 s (24 atoms, 98 k-points, light settings) to 65 s (24 atoms, 392 k-points) on 16 vCPUs (Intel Xeon), summing to 2.9 min.", "r²SCAN relaxation, 2 runs (5 steps): 8 s (12 atoms, 256 k-points) and 86 s (24 atoms, 120 k-points, spin-polarised) on 16 vCPUs (Intel Xeon).", "r²SCAN single point with band energies, 3 runs (12 atoms, 784 k-points, spin-polarised): from 16 s (bands at 160 k-points) to 50 s (bands at 19 k-points) on 16 vCPUs, summing to 95 s.", "r²SCAN single point with density of states (12 atoms, 128 k-points, 1,024-point k-mesh for the density of states, spin-polarised): 28 s on 16 vCPUs (Intel Xeon).", "r²SCAN+SOC single point with density of states (12 atoms, 128 k-points, 1,024-point k-mesh for the density of states): 34 s on 16 vCPUs (Intel Xeon).", "Together these used 3.3 vCPU-hours."]}}